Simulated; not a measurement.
{"material": "amorphous Si₆₃Zn₃₇ oxide", "family": "optical oxide films and glasses", "design": {"base": "Si", "second": "Zn", "second_percent": 37, "third": null, "third_percent": 0, "fourth": null, "fourth_percent": 0}, "nominal_atomic_percent": {"O": 61.98, "Si": 23.95, "Zn": 14.07}, "method": "One cell of this glass, which learned potentials quenched from the melt and DFT then relaxed. One cell's values scatter about the glass's. Springs kept the hot anions from pairing. So fast a quench leaves more disorder than a real glass has, and the composition may really crystallise or unmix. VASP then calculated the cells in r²SCAN+rVV10 at one k-point, without spin. A cell counts as relaxed if no force is over 0.15 eV/Å. A learned potential proposes how the ions follow a strain or a field, and directions in which it slides are pinned. That can leave one cell's modulus a fifth too high. The moduli are Voigt's averages, an upper bound. Neighbours are counted within 1.32 times the cation's usual distance to its three nearest anions, and their means are over the cations. The mean bond length averages each kind of bond's median. The formation energy is from the elements' crystals and molecules, whose runs had their own cutoff and k-meshes, with no correction. The electrons' responses are plain r²SCAN's. The spectrum is of independent electrons on a finer mesh, with the empty bands raised by HSE06's shift. Tauc's line is fitted where α is 30,000 to 200,000 per cm, and no gap is given where it ends well below the cells' lowest transitions. The index is at 633 nm, from ε∞ in a finite field, with that spectrum's dispersion.", "check_against_measurements": {"summary": "Against measurements on dense films and bulk glasses of oxides and oxynitrides, this method's mean error, and its root-mean-square error in a change, were: density 1% low and 5% (45 cases); Young's modulus 18% low and 21% (29 cases); index 1% high and 3% (34 cases); dielectric constant κ 3% low and 37% (76 cases); Tauc gap 13% low and 23% (31 cases, and 1 with no value). Over amorphous materials of all sorts, they were 1% high and 2% for 50 bond lengths, and 1% high and 13% for 53 coordination numbers. No formation energy or thermal conductivity was compared.", "properties": {"density": {"bar": "met", "least_change_taken_as_resolved": "12%"}, "Young's modulus": {"bar": "missed, with an error in a change of 21% (23% among films), against a bar of 11% and 64% for predicting no change", "least_change_taken_as_resolved": "26%"}, "refractive index": {"bar": "missed, with an error in a change of 4.1% among films, against a bar of 3.5% and 19% for predicting no change", "least_change_taken_as_resolved": "7%"}, "dielectric constant κ": {"bar": "missed, with an error in a change of 37% (45% among films), against a bar of 15% and 90% for predicting no change", "least_change_taken_as_resolved": "57%"}, "Tauc gap": {"bar": "missed, with an error in a change of 23%, against a bar of 9% and 39% for predicting no change", "least_change_taken_as_resolved": "26%"}, "mean bond length": {"bar": "missed, with an error in a change of 2.7% among films, against a bar of 2% and 22% for predicting no change", "least_change_taken_as_resolved": "4%"}, "mean coordination number": {"bar": "missed, with an error in a change of 13% (15% among films), against a bar of 10% and 69% for predicting no change", "least_change_taken_as_resolved": "17%"}}}, "atoms_in_the_cell": {"O": 62, "Si": 24, "Zn": 14}, "density_g_per_cm3": 3.121, "youngs_modulus_gpa": 66.083, "mean_coordination": 4.0, "mean_bond_length_angstrom": 1.748, "formation_energy_ev_per_atom": -2.569, "static_dielectric_constant": 5.855, "refractive_index": 1.589, "tauc_gap_ev": 4.743, "bulk_modulus_gpa": 45.16, "shear_modulus_gpa": 26.304, "electronic_dielectric_constant": 2.485, "hse06_gap_between_levels_at_gamma_ev": 4.54, "failures": [], "structure_from_the_learned_potential": {"cubic_cell_side_angstrom": 11.203, "positions_angstrom": {"O": [[0.12, 3.588, 2.481], [0.763, 8.241, 8.183], [6.398, 3.334, 8.15], [2.152, 10.259, 4.487], [3.084, 6.806, 5.442], [9.109, 3.312, 7.984], [9.172, 9.757, 9.171], [10.511, 0.84, 8.874], [2.282, 1.16, 9.691], [10.636, 5.899, 7.765], [6.777, 7.346, 2.421], [3.745, 10.218, 9.291], [4.57, 6.705, 9.84], [4.906, 1.531, 9.427], [0.518, 1.572, 0.787], [7.419, 0.757, 1.453], [1.102, 5.816, 1.534], [3.938, 2.766, 7.333], [6.746, 3.549, 5.203], [9.306, 2.652, 1.184], [7.57, 7.149, 11.096], [1.275, 3.014, 7.032], [1.729, 7.89, 3.476], [6.289, 7.263, 4.875], [8.973, 1.087, 5.813], [9.623, 8.152, 6.765], [9.955, 10.068, 4.874], [1.121, 5.44, 4.137], [10.974, 6.598, 10.598], [9.405, 0.041, 0.032], [4.074, 8.991, 3.106], [5.445, 8.651, 0.478], [7.482, 0.185, 7.924], [1.501, 11.005, 6.978], [7.953, 5.46, 3.946], [2.196, 5.489, 10.417], [7.913, 9.385, 1.283], [2.736, 1.469, 5.4], [6.616, 8.826, 8.542], [2.712, 4.041, 2.597], [5.228, 6.312, 7.013], [3.8, 0.306, 0.377], [2.135, 9.918, 1.759], [3.202, 3.988, 5.223], [0.562, 7.312, 5.774], [4.737, 5.404, 3.722], [3.856, 8.421, 7.376], [9.437, 0.887, 3.196], [11.166, 4.061, 11.094], [7.545, 9.424, 5.91], [0.402, 10.115, 10.39], [4.853, 2.806, 3.477], [7.799, 5.145, 6.619], [4.301, 4.161, 9.504], [2.849, 5.92, 7.972], [8.82, 7.88, 4.197], [7.482, 2.692, 3.058], [7.845, 5.247, 9.225], [6.149, 0.919, 4.694], [9.685, 3.862, 5.235], [6.991, 10.622, 10.368], [0.283, 0.926, 4.87]], "Si": [[7.525, 7.013, 3.836], [1.653, 0.265, 5.424], [11.006, 7.386, 7.18], [4.886, 2.922, 8.618], [3.724, 0.518, 9.973], [1.234, 4.701, 2.71], [9.944, 0.491, 4.684], [3.474, 5.557, 9.443], [6.925, 8.13, 0.964], [8.224, 4.415, 5.166], [6.279, 2.365, 4.097], [10.915, 2.869, 1.059], [10.227, 10.827, 9.906], [7.561, 10.117, 8.915], [7.922, 10.792, 0.484], [2.456, 9.322, 3.204], [3.702, 6.88, 6.965], [0.786, 5.458, 11.199], [7.762, 4.2, 7.98], [8.466, 1.745, 2.219], [3.86, 4.04, 3.716], [9.009, 8.907, 5.454], [2.724, 2.836, 6.266], [1.623, 6.861, 4.7]], "Zn": [[6.241, 8.151, 6.721], [0.298, 8.308, 10.046], [6.411, 6.3, 9.918], [1.095, 1.345, 8.255], [2.396, 9.581, 7.902], [5.697, 5.3, 5.484], [9.051, 1.396, 7.725], [10.747, 4.045, 6.815], [4.922, 8.743, 9.665], [4.744, 7.309, 3.543], [4.25, 9.935, 1.31], [9.61, 5.852, 9.475], [7.18, 0.133, 5.986], [1.655, 0.163, 0.52]]}}, "structure_relaxed_by_dft": {"cubic_cell_side_angstrom": 11.115, "positions_angstrom": {"O": [[11.063, 3.663, 2.351], [0.941, 8.116, 8.325], [6.33, 3.239, 8.286], [2.226, 10.375, 4.377], [3.05, 6.815, 5.135], [9.007, 3.285, 8.184], [9.084, 9.586, 9.051], [10.385, 0.81, 8.717], [2.198, 1.143, 9.781], [10.275, 6.07, 8.098], [7.889, 6.83, 2.1], [3.671, 10.269, 8.95], [4.429, 6.871, 9.659], [4.796, 1.575, 9.642], [0.387, 1.61, 0.721], [7.252, 0.794, 1.32], [1.427, 5.607, 1.387], [3.878, 2.724, 7.454], [6.828, 3.3, 5.326], [9.074, 2.736, 1.013], [7.694, 7.432, 10.703], [1.26, 3.131, 7.196], [1.168, 8.066, 3.85], [6.422, 7.349, 4.257], [8.932, 1.03, 5.743], [10.048, 8.404, 6.654], [9.927, 10.054, 4.52], [1.032, 5.439, 3.962], [10.822, 6.679, 10.82], [9.24, 0.054, 11.032], [3.58, 8.689, 2.845], [5.639, 7.998, 1.287], [7.37, 0.118, 7.872], [1.359, 11.027, 6.849], [7.874, 5.258, 4.193], [2.01, 5.647, 10.011], [7.921, 9.369, 1.398], [2.662, 1.643, 5.439], [6.581, 8.631, 8.287], [2.585, 3.726, 2.768], [5.297, 6.459, 6.543], [3.711, 10.973, 0.364], [1.452, 9.784, 1.813], [3.197, 4.12, 5.355], [0.703, 6.619, 6.133], [4.672, 5.3, 3.53], [3.662, 8.378, 7.131], [9.267, 1.055, 3.076], [11.045, 4.077, 10.885], [7.744, 9.263, 5.796], [0.391, 10.091, 10.244], [4.766, 2.714, 3.751], [7.692, 5.053, 6.784], [4.25, 4.254, 9.539], [3.051, 5.794, 7.667], [9.123, 7.551, 4.357], [7.241, 2.744, 2.929], [7.615, 5.242, 9.395], [6.238, 0.735, 4.534], [9.729, 3.818, 5.519], [6.848, 10.286, 10.301], [0.276, 1.061, 4.669]], "Si": [[7.861, 6.805, 3.701], [1.617, 0.418, 5.314], [11.023, 7.312, 7.352], [4.809, 2.921, 8.751], [3.634, 0.449, 9.959], [1.219, 4.581, 2.632], [9.862, 0.579, 4.504], [3.424, 5.621, 9.242], [7.265, 7.921, 1.07], [8.226, 4.243, 5.427], [6.26, 2.258, 4.133], [10.696, 2.917, 0.931], [10.106, 10.718, 9.742], [7.476, 9.92, 8.814], [7.805, 10.684, 0.457], [2.064, 9.273, 3.179], [3.708, 6.853, 6.618], [0.77, 5.452, 11.036], [7.655, 4.167, 8.191], [8.255, 1.839, 2.079], [3.776, 3.962, 3.815], [9.245, 8.85, 5.328], [2.684, 2.956, 6.385], [1.463, 6.766, 4.732]], "Zn": [[6.484, 7.968, 6.324], [0.449, 8.265, 10.211], [6.275, 6.535, 9.781], [1.078, 1.383, 8.28], [2.19, 9.57, 7.731], [5.843, 5.306, 5.095], [8.918, 1.434, 7.634], [10.648, 4.19, 7.178], [4.687, 8.706, 8.8], [4.782, 7.222, 3.08], [4.35, 9.49, 1.251], [9.186, 6.314, 9.803], [7.189, 0.026, 5.926], [1.446, 0.112, 0.583]]}}, "run_times": ["melt and quench on the learned potential PET-MAD-S 1.6 (with VASP's single points, to correct its pressure), 6 runs (100 atoms): 8,144 to 8,860 s each on 4 vCPUs (AMD EPYC).", "r²SCAN+rVV10 relaxation in VASP, 6 runs (100 atoms): 645 to 2,121 s each on 16 vCPUs (AMD EPYC, Intel Xeon).", "r²SCAN response to a field in VASP, 4 runs (100 atoms): 1,252 to 1,984 s each on 16 vCPUs (AMD EPYC).", "r²SCAN+rVV10 force constants in VASP, 4 runs (100 atoms): 1,203 to 1,679 s each on 16 vCPUs (AMD EPYC).", "r²SCAN+rVV10 elastic constants in VASP, 6 runs (100 atoms): 1,533 to 2,630 s each on 16 vCPUs (AMD EPYC, Intel Xeon).", "HSE06 levels in VASP, 4 runs (100 atoms): 194 to 347 s each on 16 vCPUs (AMD EPYC, Intel Xeon).", "r²SCAN optical spectrum in VASP, 4 runs (100 atoms): 463 to 755 s each on 16 vCPUs (AMD EPYC, Intel Xeon).", "r²SCAN response to a field in VASP (again, by damped steps, as the Born charges had missed their sum rule), 2 runs (100 atoms): 2,606 to 3,045 s each on 16 vCPUs (AMD EPYC)."]}